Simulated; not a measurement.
{"formula": "La2MnPd3P4", "space_group": "P-4m2", "property": "relaxed structure and formation energy", "method": {"name": "r²SCAN", "program": "dft", "known_error": "On magnetic metals in our tests, it missed measured formation enthalpies by 0.08 eV per atom and volumes by 2% on average. Its competing phases and elements may have used any of our builds. Put on one zero, their energies agreed within 0.13 meV per atom in nine of ten, but about one magnetic run in fifty ended in another state."}, "notes": ["A learned potential took the relaxation's first steps, and DFT finished it. No distortion of lower symmetry was looked for, except any that an order of spins or orbitals brings, so the crystal may be unstable against one.", "The hull is built from a list of measured and predicted phases of these elements, in the same method. Most of those were relaxed by a learned potential and then loosely by DFT, which in a few left the potential's cell as it was.", "In our tests the cohesive energies of 22 transition metals missed by 0.4 eV per atom on average, and a compound carries its elements' errors in proportion.", "The states at the Fermi level are averaged over about 0.1 eV.", "A label such as Pd1 counts that element's sites, in the structure's order.", "Our list of phases has no other structure of this formula, so none was compared.", "r²SCAN can give a metal moments that are too large, or that the real one lacks, and can choose the wrong order."], "values": {"formation_energy_eV_per_atom": -1.054, "energy_above_hull_meV_per_atom": 52, "cohesive_energy_eV_per_atom": 4.75, "band_gap_eV": 0.0, "states_at_fermi_level_per_eV_per_atom": 0.32, "unenhanced_sommerfeld_coefficient_mJ_per_K2_per_mol_of_atoms": 0.76, "density_g_per_cm3": 7.1, "volume_Å3_per_atom": 18.15, "magnetic_order": "antiferromagnetic", "kind_of_order_is_decided_in_this_method": true, "net_moment_μB_per_formula_unit": 0.0, "dimensions_of_bonding": 3, "is_polar": false, "nearest_neighbours_Å": {"Pd–P": 2.42, "Mn–P": 2.52, "La–P": 3.18}, "neighbours": {"La": "8 P (4 at 3.18 and 4 at 3.29 Å), 7 Pd (4 at 3.30, 2 at 3.33 and 1 at 3.41 Å) and 2 Mn at 3.33 Å [1 more P at 3.84 Å]", "Mn": "4 P at 2.52 Å, 4 Pd at 3.05 Å and 4 La at 3.33 Å [MnP₄ tetrahedron, angles 105 to 118°]", "Pd1": "4 P at 2.52 Å, 4 Mn at 3.05 Å and 4 La at 3.33 Å [PdP₄ tetrahedron, angles 105 to 118°]", "Pd2": "5 P (4 at 2.42 and 1 at 2.48 Å) and 5 La (4 at 3.30 and 1 at 3.41 Å) [distorted PdP₅ square pyramid]", "P1 and P2": "4 Pd at 2.42 Å and 4 La at 3.18 Å", "P3": "3 Pd (1 at 2.48 and 2 at 2.52 Å), 2 Mn at 2.52 Å and 4 La at 3.29 Å"}, "shortest_distances_of_other_pairs_Å": {"Pd–Pd": 3.74}, "lowest_mixture_of_other_formulas": [{"formula": "La2Pd4P3", "space_group": "I-4m2", "share_of_atoms": 0.643, "formation_energy_eV_per_atom": -1.188, "structure_is_by_analogy": true}, {"formula": "MnP", "space_group": "Pnma", "share_of_atoms": 0.2, "formation_energy_eV_per_atom": -0.558, "structure_is_from": "the Materials Project"}, {"formula": "LaP", "space_group": "Fm-3m", "share_of_atoms": 0.114, "formation_energy_eV_per_atom": -1.823, "structure_is_from": "the Materials Project"}, {"formula": "PdP2", "space_group": "C2/c", "share_of_atoms": 0.043, "formation_energy_eV_per_atom": -0.497, "structure_is_from": "the Materials Project"}], "energy_above_that_mixture_meV_per_atom": 52}, "structure": {"cell": {"a": 4.318, "c": 9.731}, "sites": [["La", "2g", 0, 0.5, 0.2608], ["Mn", "1a", 0, 0, 0], ["Pd", "1b", 0.5, 0.5, 0], ["Pd", "2g", 0, 0.5, 0.6112], ["P", "1c", 0.5, 0.5, 0.5], ["P", "1d", 0, 0, 0.5], ["P", "2g", 0, 0.5, 0.8664]], "relaxed_in": "r²SCAN", "before_relaxation": {"source": "a calculated one from the Alexandria database", "space_group": "P-4m2", "cell": {"a": 4.316, "c": 9.697}, "sites": [["La", "2g", 0, 0.5, 0.2596], ["Mn", "1a", 0, 0, 0], ["Pd", "1b", 0.5, 0.5, 0], ["Pd", "2g", 0, 0.5, 0.615], ["P", "1c", 0.5, 0.5, 0.5], ["P", "1d", 0, 0, 0.5], ["P", "2g", 0, 0.5, 0.8693]]}}, "notes_on_the_results": {"notes": ["Through its 8 P, La shares faces with 4 La and 5 Pd, edges with 4 La, 2 Mn and 2 Pd, and corners with 4 La, 4 Mn and 8 Pd. Through its 4 P, Mn shares edges with 4 La and 4 Pd, and corners with 8 La, 4 Mn (Mn–P–Mn 118°) and 4 Pd. Through its 4 P, Pd1 shares edges with 4 La and 4 Mn, and corners with 8 La and 8 Pd (Pd–P–Pd 118 to 121°). Through its 5 P, Pd2 shares faces with 5 La, edges with 4 Pd, and corners with 4 La, 2 Mn and 6 Pd (Pd–P–Pd 121 to 127°).", "The formation energy is relative to double hcp La, antiferromagnetic δ-Mn (lower in r²SCAN than its usual form), fcc Pd (ferromagnetic in r²SCAN, unlike the real metal; the moments lower that metal by about 10 meV per Pd atom) and black P (measured enthalpies usually start from red P or else from white P, which lies higher)."]}, "run_times": {"relaxation_and_ground_state": ["The learned potential PET-OMat, first guess at the structure, which DFT may not use (10 atoms): 10 s on 4 vCPUs (Intel Xeon).", "r²SCAN single point, 5 runs (10 atoms, spin-polarised): from 27 s (64 k-points) to 35 s (256 k-points, light settings) on 4 vCPUs (Intel Xeon), summing to 2.7 min.", "r²SCAN single point, 7 runs (spin-polarised): from 14 s (20 atoms, 100 k-points, light settings) to 31 s (20 atoms, 128 k-points, light settings) on 16 vCPUs, summing to 2.3 min.", "r²SCAN relaxation, 2 runs (spin-polarised): 14 s (10 atoms, 216 k-points, 5 steps) and 60 s (20 atoms, 100 k-points, 4 steps) on 16 vCPUs.", "r²SCAN relaxation (20 atoms, 100 k-points, spin-polarised, 4 steps): 12 min on 16 vCPUs (Intel Xeon).", "r²SCAN single point, 2 runs (20 atoms, 243 k-points, spin-polarised): 2.9 to 7.2 min each on 16 vCPUs.", "r²SCAN single point with band energies (20 atoms, 243 k-points, bands at 65 k-points, spin-polarised): 78 s on 16 vCPUs (Intel Xeon).", "Together these used 7.3 vCPU-hours."]}}